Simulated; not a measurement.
{"material": "amorphous SiO₂/largely crystalline HfO₂ with an oxide layer of 75% Sc and 25% C", "family": "dipole layers between amorphous silica and largely crystalline hafnia", "design": {"dopant": "Sc", "codopant": "C", "share": 25}, "added_cations_1e14_per_cm2": {"C": 1.81, "Sc": 5.44}, "method": "Learned potentials made this structure. NEP89 quenched the two films, and PET-MAD relaxed them, and then, with every mass set to 25 u, melted the middle of the stack at 5000 K, held it at 3200 K for 4.5 ps, cooled it to 1400 K in 9 ps and then to 100 K, and relaxed it. r²SCAN at 500 eV (PAW, Γ point, dipole correction) then relaxed it for up to 12 steps, towards 0.12 eV/Å. Atoms tagged 0 stayed where the potentials put them, and those tagged 2 moved as one body. The undoped stacks' and crystalline oxides' values were calculated beforehand in the DFT code, with the same PAW files. A threshold shift is the vacuum step of a blank, which is the same stack with a layer of HfO₂, less this stack's. In trials with C alone, no chain of bonds joined the silica to the hafnia in 12 of 16 cells. The shift of such a cell is that of two separate faces with the oxide between them, and not of a bonded gate stack. About half of the carbon was free CO₂.", "check_against_measurements": "This method missed its check: for six elements, differences between mean shifts were 0.32 V off, where 0.25 was allowed and predicting no change gives 0.44. That supports a large change's direction, and not its size. The other quantities are unchecked. No measured shift was compared for C. Measured with Sc alone, in other stacks: −0.05 V for a whole film of its oxide, with fixed charge taken out (Adachi et al., ECS Transactions 11(4), 157, 2007).", "limits": "There is no silicon channel, gate metal or fixed charge, and the layer was put at the interface by hand. The potentials have no explicit long-range electrostatics. PET-MAD's energies favour large dipoles more than r²SCAN's do, so it probably exaggerates differences between layers. The slab's free faces can set its gap. The melt's height is fixed by an assumed volume for each oxide, which the added thickness mostly repeats.", "note": "This is one small glass. Its step scatters from glass to glass by 0.6 to 1.2 V, depending on the layer, so only the mean of many is a prediction. A state's shares are as the DFT code divides it among the atoms, and another division would give other shares.", "zero_of_the_shifts": "The blank only adds HfO₂ to HfO₂, which should shift nothing, yet its vacuum step lies 0.26 ± 0.05 V from that of the stack with no layer, for an unknown cause. So the zero of these shifts is unsure by about that much, and those from the blank were mostly more negative than the measured ones. This layer's mean shift is negative from the blank and positive from the stack with no layer, so the calculation doesn't show which way it moves a threshold.", "threshold_shift_of_all_cells_V": {"mean": -0.112, "standard_error": 0.085, "cells": 128, "mean_from_the_stack_with_no_layer": 0.152}, "r2SCAN": {"vacuum_step_hafnia_less_silica_eV": -1.069, "slab_gap_eV": 3.859, "highest_filled_state_shares": {"Si": 0.03, "O": 0.95, "Hf": 0.0, "Sc": 0.02, "C": 0.0}, "lowest_empty_state_shares": {"Si": 0.0, "O": 0.27, "Hf": 0.14, "Sc": 0.58, "C": 0.01}, "threshold_shift_V": -0.178, "largest_force_left_eV_per_angstrom": 0.096, "dopants": {"C": {"effective_coordination_number": 2.91, "oxygen_bond_angstrom": 1.272, "share_of_its_oxygens_on_Si": 0.33, "share_of_its_oxygens_on_Hf": 0.0}, "Sc": {"effective_coordination_number": 4.76, "oxygen_bond_angstrom": 2.068, "share_of_its_oxygens_on_Si": 0.17, "share_of_its_oxygens_on_Hf": 0.71}}, "Si_O_Si_bridges": 44, "oxygens_on_one_Si": 8, "O_O_bonds": 0}, "structure_from_the_learned_potentials": {"cell_angstrom": [10.5, 10.5, 29.0], "elements": "Si O O O O O O Si O Si O O Si O Si Si O O O O O O O Si O Si Si Si O Si O O Si O Si O O O Si Si O O O O O O Si Si O O O O O O Si Si O O O O O Si Si O O O O Si O Si O Si Hf O O Hf O O Hf Hf Hf O O Hf O O Hf O O O O O O Hf Hf O O Hf O O O O O O O O Hf O O Hf O O Hf Hf O O Hf O O O O O O Hf O Hf O O O Hf O O O Hf Hf Hf Hf O O O O O Hf Hf O O Sc O O C Sc Sc O O O O Sc O O Sc C O O Sc O", "tags": "111010101010111010011001010101100011111010010110000111001101001101000001211112221112221121212212111211121112221221221211222121111212212121212222111111111111111111111", "positions_angstrom": [[9.676, 7.673, 12.974], [2.653, 10.048, 11.455], [1.24, 2.138, 11.711], [4.388, 4.452, 6.051], [1.292, 9.588, 15.123], [7.135, 4.186, 5.984], [2.133, 1.448, 14.032], [8.097, 5.47, 6.359], [6.298, 6.714, 15.434], [2.338, 1.19, 5.795], [6.632, 1.534, 9.741], [5.652, 2.505, 7.428], [5.641, 7.455, 9.682], [6.973, 6.523, 9.854], [0.97, 5.148, 12.204], [0.326, 8.301, 8.42], [0.035, 8.807, 12.115], [5.387, 7.601, 8.029], [7.51, 8.94, 6.962], [8.422, 10.01, 11.085], [1.68, 4.101, 13.288], [2.685, 3.723, 7.763], [7.8, 0.941, 7.553], [0.149, 2.786, 10.688], [9.202, 10.196, 5.407], [5.384, 2.59, 12.957], [0.176, 9.542, 5.738], [2.244, 2.589, 12.897], [9.549, 5.746, 5.658], [7.567, 2.539, 10.644], [2.223, 5.765, 11.391], [5.148, 8.707, 5.767], [6.307, 1.23, 8.2], [0.181, 9.492, 7.352], [2.021, 10.314, 10.026], [4.496, 5.75, 12.941], [9.738, 8.325, 9.605], [4.352, 6.964, 10.533], [7.334, 5.181, 9.059], [5.132, 10.328, 6.023], [8.162, 7.721, 12.288], [1.743, 5.409, 5.823], [5.978, 4.854, 8.265], [3.852, 2.668, 12.442], [0.517, 6.892, 7.63], [2.87, 1.201, 9.552], [3.531, 6.603, 11.935], [0.481, 6.482, 6.056], [0.49, 7.967, 5.27], [2.345, 2.781, 5.338], [3.814, 0.568, 5.478], [6.186, 8.761, 10.54], [1.772, 8.9, 9.15], [0.007, 4.332, 11.194], [2.765, 4.144, 6.193], [6.256, 7.944, 6.698], [7.698, 4.018, 10.06], [9.101, 7.055, 16.78], [8.501, 5.274, 7.935], [6.62, 2.696, 11.945], [6.557, 0.323, 5.36], [7.849, 10.387, 6.291], [7.317, 8.976, 11.669], [0.39, 0.171, 10.23], [1.267, 0.123, 5.166], [0.848, 2.788, 9.227], [5.297, 0.058, 7.649], [2.272, 2.344, 8.508], [1.971, 1.234, 7.379], [5.749, 4.013, 6.874], [7.004, 6.656, 6.079], [9.918, 9.502, 10.752], [9.997, 2.186, 23.399], [5.35, 7.352, 18.437], [7.274, 3.918, 20.19], [1.277, 5.56, 19.675], [10.314, 2.833, 15.21], [3.599, 3.934, 23.826], [2.157, 7.433, 22.304], [4.748, 5.683, 23.392], [3.601, 4.248, 17.793], [2.616, 9.096, 18.466], [7.285, 5.508, 18.122], [9.995, 5.685, 23.408], [5.997, 5.684, 21.807], [6.039, 0.432, 23.773], [1.367, 2.224, 18.973], [3.667, 2.272, 18.544], [8.848, 7.436, 23.834], [7.008, 2.25, 18.058], [8.851, 0.442, 23.834], [1.201, 7.231, 16.95], [8.848, 3.934, 23.829], [4.746, 9.18, 23.398], [1.093, 9.261, 19.692], [0.747, 9.178, 21.822], [10.471, 6.248, 12.897], [7.148, 7.247, 17.102], [3.462, 5.847, 16.106], [0.79, 3.936, 23.772], [7.176, 7.459, 20.234], [4.926, 0.195, 19.189], [4.123, 9.037, 16.462], [3.275, 9.182, 22.01], [1.964, 3.798, 20.21], [1.811, 0.58, 20.126], [3.273, 7.521, 17.317], [8.526, 2.186, 22.01], [0.791, 0.435, 23.772], [7.412, 7.435, 22.3], [10.053, 9.37, 18.522], [3.599, 7.433, 23.825], [9.998, 9.184, 23.409], [6.1, 5.747, 19.689], [8.525, 9.187, 22.023], [3.271, 5.683, 22.009], [4.961, 5.424, 14.849], [0.754, 2.184, 21.817], [4.891, 4.146, 19.433], [7.37, 0.378, 20.083], [0.745, 5.688, 21.82], [3.278, 2.182, 22.016], [6.04, 3.94, 23.772], [5.66, 2.194, 19.576], [3.6, 0.431, 23.828], [6.294, 9.225, 19.595], [4.873, 1.156, 16.285], [7.32, 9.215, 17.854], [8.143, 2.375, 15.326], [7.413, 0.436, 22.306], [1.63, 7.43, 20.268], [8.524, 5.686, 22.019], [6.039, 7.43, 23.768], [10.328, 8.704, 16.232], [7.41, 3.936, 22.3], [3.696, 0.234, 17.509], [4.746, 2.183, 23.405], [6.669, 9.799, 12.96], [6.0, 2.19, 21.822], [9.597, 0.116, 16.35], [0.789, 7.435, 23.782], [6.0, 9.179, 21.815], [2.161, 3.933, 22.3], [2.162, 0.432, 22.301], [10.026, 5.258, 18.796], [8.998, 4.075, 16.484], [8.714, 0.374, 18.166], [9.855, 2.121, 18.714], [1.786, 1.08, 17.286], [5.571, 10.36, 13.399], [0.829, 1.026, 15.536], [8.484, 3.774, 18.599], [5.184, 4.111, 16.579], [1.548, 4.029, 17.654], [2.897, 7.734, 12.879], [5.708, 1.127, 13.712], [0.019, 5.536, 16.874], [9.566, 8.12, 14.491], [4.537, 9.752, 13.578], [2.456, 9.54, 13.3], [9.146, 3.058, 15.644], [9.133, 2.142, 10.83], [5.658, 3.563, 14.207], [6.172, 2.48, 16.034], [3.074, 5.953, 18.756]]}, "structure_after_r2SCAN": {"cell_angstrom": [10.5, 10.5, 29.0], "elements": "Si O O O O O O Si O Si O O Si O Si Si O O O O O O O Si O Si Si Si O Si O O Si O Si O O O Si Si O O O O O O Si Si O O O O O O Si Si O O O O O Si Si O O O O Si O Si O Si Hf O O Hf O O Hf Hf Hf O O Hf O O Hf O O O O O O Hf Hf O O Hf O O O O O O O O Hf O O Hf O O Hf Hf O O Hf O O O O O O Hf O Hf O O O Hf O O O Hf Hf Hf Hf O O O O O Hf Hf O O Sc O O C Sc Sc O O O O Sc O O Sc C O O Sc O", "tags": "111010101010111010011001010101100011111010010110000111001101001101000001211112221112221121212212111211121112221221221211222121111212212121212222111111111111111111111", "positions_angstrom": [[9.704, 7.618, 12.928], [2.675, 10.027, 11.44], [1.214, 2.087, 11.688], [4.388, 4.452, 6.051], [1.287, 9.514, 15.076], [7.135, 4.186, 5.984], [2.143, 1.39, 13.987], [8.097, 5.47, 6.359], [6.297, 6.608, 15.339], [2.338, 1.19, 5.795], [6.62, 1.511, 9.741], [5.652, 2.505, 7.428], [5.645, 7.442, 9.673], [6.975, 6.508, 9.852], [0.997, 5.094, 12.176], [0.326, 8.301, 8.42], [0.062, 8.768, 12.093], [5.387, 7.601, 8.029], [7.51, 8.94, 6.962], [8.435, 9.982, 11.1], [1.72, 4.049, 13.252], [2.685, 3.723, 7.763], [7.8, 0.941, 7.553], [0.136, 2.752, 10.67], [9.202, 10.196, 5.407], [5.359, 2.503, 12.885], [0.176, 9.542, 5.738], [2.247, 2.525, 12.849], [9.549, 5.746, 5.658], [7.566, 2.516, 10.627], [2.23, 5.689, 11.317], [5.148, 8.707, 5.767], [6.307, 1.23, 8.2], [0.181, 9.492, 7.352], [2.029, 10.304, 10.021], [4.488, 5.686, 12.866], [9.735, 8.314, 9.596], [4.348, 6.947, 10.499], [7.336, 5.17, 9.058], [5.132, 10.328, 6.023], [8.207, 7.648, 12.213], [1.743, 5.409, 5.823], [5.978, 4.854, 8.265], [3.837, 2.59, 12.349], [0.517, 6.892, 7.63], [2.872, 1.203, 9.55], [3.52, 6.544, 11.878], [0.481, 6.482, 6.056], [0.49, 7.967, 5.27], [2.345, 2.781, 5.338], [3.814, 0.568, 5.478], [6.197, 8.742, 10.534], [1.776, 8.891, 9.139], [-0.006, 4.286, 11.201], [2.765, 4.144, 6.193], [6.256, 7.944, 6.698], [7.696, 3.992, 10.04], [9.083, 6.968, 16.688], [8.501, 5.274, 7.935], [6.63, 2.674, 11.929], [6.557, 0.323, 5.36], [7.849, 10.387, 6.291], [7.345, 8.917, 11.653], [0.396, 0.148, 10.223], [1.267, 0.123, 5.166], [0.839, 2.778, 9.211], [5.297, 0.058, 7.649], [2.272, 2.344, 8.508], [1.971, 1.234, 7.379], [5.749, 4.013, 6.874], [7.004, 6.656, 6.079], [9.929, 9.479, 10.749], [9.95, 2.097, 23.278], [5.313, 7.258, 18.324], [7.235, 3.829, 20.073], [1.235, 5.482, 19.543], [10.267, 2.76, 15.096], [3.552, 3.846, 23.704], [2.11, 7.344, 22.182], [4.7, 5.594, 23.27], [3.555, 4.148, 17.692], [2.573, 9.013, 18.35], [7.261, 5.424, 18.012], [9.948, 5.596, 23.286], [5.95, 5.595, 21.686], [5.992, 0.344, 23.652], [1.312, 2.139, 18.874], [3.606, 2.181, 18.468], [8.8, 7.347, 23.713], [6.962, 2.164, 17.946], [8.804, 0.353, 23.712], [1.173, 7.116, 16.883], [8.801, 3.845, 23.708], [4.699, 9.092, 23.276], [1.055, 9.17, 19.578], [0.7, 9.09, 21.701], [10.528, 6.21, 12.883], [7.132, 7.157, 17.0], [3.428, 5.787, 15.991], [0.743, 3.848, 23.651], [7.133, 7.371, 20.11], [4.9, 0.108, 19.053], [4.117, 8.958, 16.376], [3.228, 9.093, 21.888], [1.914, 3.72, 20.092], [1.761, 0.487, 20.009], [3.275, 7.432, 17.232], [8.479, 2.097, 21.889], [0.744, 0.346, 23.651], [7.365, 7.346, 22.179], [10.029, 9.289, 18.397], [3.552, 7.344, 23.703], [9.951, 9.096, 23.288], [6.063, 5.653, 19.569], [8.478, 9.098, 21.902], [3.224, 5.595, 21.887], [4.936, 5.341, 14.774], [0.706, 2.095, 21.695], [4.863, 4.048, 19.308], [7.332, 0.288, 19.972], [0.698, 5.599, 21.699], [3.231, 2.093, 21.894], [5.993, 3.851, 23.651], [5.618, 2.103, 19.465], [3.552, 0.342, 23.707], [6.265, 9.144, 19.477], [4.798, 1.109, 16.169], [7.302, 9.127, 17.748], [8.096, 2.282, 15.191], [7.366, 0.347, 22.184], [1.599, 7.343, 20.145], [8.477, 5.598, 21.898], [5.992, 7.341, 23.647], [10.323, 8.623, 16.179], [7.363, 3.848, 22.179], [3.644, 0.156, 17.394], [4.699, 2.094, 23.283], [6.69, 9.674, 12.971], [5.953, 2.101, 21.7], [9.562, 0.035, 16.238], [0.742, 7.347, 23.66], [5.953, 9.09, 21.694], [2.114, 3.844, 22.178], [2.115, 0.343, 22.18], [9.979, 5.158, 18.678], [8.93, 3.985, 16.361], [8.676, 0.299, 18.034], [9.805, 2.034, 18.591], [1.732, 1.015, 17.183], [5.572, 10.242, 13.344], [0.774, 0.955, 15.436], [8.445, 3.687, 18.478], [5.145, 4.037, 16.496], [1.5, 3.954, 17.547], [2.854, 7.656, 12.823], [5.676, 1.024, 13.587], [-0.021, 5.439, 16.755], [9.546, 8.073, 14.435], [4.556, 9.612, 13.544], [2.464, 9.467, 13.276], [9.091, 2.973, 15.519], [9.127, 2.105, 10.794], [5.591, 3.465, 14.145], [6.137, 2.403, 15.95], [3.061, 5.857, 18.663]]}, "run_times": ["melt and quench of 2 cells with the learned potential PET-MAD, 64 runs (165 atoms): 2,082 to 5,912 s each on 4 vCPUs (AMD EPYC, Intel Xeon).", "r²SCAN relaxation, 128 runs (165 atoms): 123 to 1,053 s each on 16 vCPUs (AMD EPYC, Intel Xeon).", "HSE06 single point, 4 runs (165 atoms): 531 to 640 s each on 16 vCPUs (AMD EPYC, Intel Xeon)."]}